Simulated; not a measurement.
{"formula": "K4P2O7", "space_group": "P6_3/mmc", "property": "effective masses", "method": {"name": "r²SCAN without spin–orbit coupling or phonons, as the bare bands' conductivity masses, averaged over each edge's carriers at 300 K", "program": "The DFT code and BoltzTraP2 26.3.1", "known_error": "We have no test on bands as narrow as its holes', whose masses depend strongly on the functional, and whose real carriers often hop as small polarons, while in our tests the electrons' masses of 12 semiconductors were 8% off HSE06's."}, "notes": ["A carrier's mass is the harmonic mean over directions.", "The distance to the next band is the least at one k-point, among the states within 0.1 eV of the edge.", "Values are capped at 50 mₑ. A heavier mass is only rough, and the interpolation's noise can make it far too light.", "The remaining notes are on the crystal's structure and ground state.", "A real form can lie above another if it is made at high pressure or temperature. DFT can also misrank two forms, as r²SCAN puts rutile above anatase, and hcp Co above bcc.", "The gap in r²SCAN is typically 20 to 30% too narrow, by our tests."], "caution": "The crystal's structure or ground state is in some doubt; see the notes after the results.", "structure": {"cell": {"a": 5.917, "c": 14.882}, "sites": [["K", "2a", 0, 0, 0], ["K", "2b", 0, 0, 0.25], ["K", "4f", "1/3", "2/3", 0.5794], ["P", "4f", "1/3", "2/3", 0.1421], ["O", "2c", "1/3", "2/3", 0.25], ["O", "12k", 0.1909, 0.3818, 0.1136]], "relaxed_in": "r²SCAN", "starting_structure": "a measured one from the Crystallography Open Database"}, "values": {"electron_mass_mₑ": 0.63, "electron_masses_by_direction_mₑ": {"in the ab plane": 0.65, "along c": 0.6}, "electron_density_of_states_mass_mₑ": 0.63, "effective_density_of_conduction_states_at_300_K_per_cm3": 1.2e+19, "conduction_bottom_at": "Γ", "distance_to_the_next_conduction_band_eV": 0.37, "hole_mass_mₑ": 3.6, "hole_masses_by_direction_mₑ": {"in the ab plane": 2.5, "along c": "over 50"}, "hole_density_of_states_mass_mₑ": 5.3, "effective_density_of_valence_states_at_300_K_per_cm3": 3.1e+20, "valence_top_at": "Γ", "distance_to_the_next_valence_band_eV": 0.0}, "ground_state": {"method": "r²SCAN", "program": "dft", "energy_above_hull_meV_per_atom": 23, "magnetic_order": "none"}, "notes_on_the_results": {"notes": ["Holes, whose edge lies at Γ: 2.45 mₑ in the ab plane and 180 along c, with a harmonic mean of 3.64. Their density-of-states mass, with all bands and valleys, is 5.32 mₑ. At the edge's own wavevector, the next band lies 0.01 eV lower. Among the states within 0.1 eV of the edge, that vertical distance falls to zero.", "The remaining notes are on the crystal's structure and ground state.", "The crystal lies 23 meV per atom above another structure of this formula, one built by analogy with a form of K₃LiP₂O₇, in space group C2."]}, "run_times": {"this_property": ["r²SCAN single point with band energies, 6 runs (26 atoms, 32 k-points): from 7 s (bands at 16 k-points) to 28 s (bands at 320 k-points) on 16 vCPUs (AMD EPYC), summing to 92 s.", "BoltzTraP2, band interpolation and Boltzmann transport (26 atoms, 10 bands, 110 irreducible k-points): 8 s on 4 vCPUs (AMD EPYC).", "Together these used 25 vCPU-minutes."]}}